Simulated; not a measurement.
{"formula": "Cr2P3TeO12", "space_group": "Cc", "property": "relaxed structure and formation energy", "method": {"name": "r²SCAN+U (U = 1 eV on Cr)", "program": "dft", "known_error": "On oxides and halides with a U in our tests, it missed measured formation enthalpies by 0.03 eV per atom and volumes by 1% on average. Its competing phases and elements may have used any of our builds. Put on one zero, their energies agreed within 0.13 meV per atom in nine of ten, but about one magnetic run in fifty ended in another state."}, "notes": ["A learned potential took the relaxation's first steps, and DFT finished it. No distortion of lower symmetry was looked for, except any that an order of spins or orbitals brings, so the crystal may be unstable against one.", "The values with spin–orbit coupling rest on a further run, with no atom moved and the spins started along c. All the others leave it out.", "The hull is built from a list of measured and predicted phases of these elements, in the same method. Most of those were relaxed by a learned potential and then loosely by DFT, which in a few left the potential's cell as it was.", "The energies of the metals with a U, and of O₂, F₂ and Cl₂, each have a shift that is fitted to measured formation enthalpies.", "A label such as Cr1 counts that element's sites, in the structure's order.", "In our tests on oxides, the gap in r²SCAN with a U missed measured ones by 0.5 eV on average, and was about as often too wide as too narrow.", "With spin–orbit coupling a gap in r²SCAN+U is usually too narrow, so it needn't be nearer the real one than the gap without.", "r²SCAN+U can choose the wrong magnetic order, or give one to a crystal that really has none."], "caution": "Some of these results are doubtful; see the notes after them.", "structure": {"cell": {"a": 14.691, "b": 8.459, "c": 8.726, "beta": 122.79}, "sites": [["Cr", "4a", 0, 0.2469, 0], ["Cr", "4a", 0.2047, 0.2514, 0.6169], ["P", "4a", 0.1018, 0.4592, 0.8013], ["P", "4a", 0.2405, 0.115, 0.2896], ["P", "4a", 0.462, 0.3851, 0.8219], ["Te", "4a", 0.3608, 0.2348, 0.0747], ["O", "4a", 0.0128, 0.3423, 0.7962], ["O", "4a", 0.0342, 0.45, 0.1254], ["O", "4a", 0.0578, 0.181, 0.4963], ["O", "4a", 0.1476, 0.188, 0.1171], ["O", "4a", 0.1589, 0.45, 0.4772], ["O", "4a", 0.187, 0.3486, 0.8066], ["O", "4a", 0.2472, 0.1523, 0.4637], ["O", "4a", 0.2489, 0.0628, 0.7742], ["O", "4a", 0.3438, 0.1921, 0.3013], ["O", "4a", 0.3613, 0.3076, 0.8077], ["O", "4a", 0.4548, 0.4344, 0.3367], ["O", "4a", 0.4607, 0.3551, 0.6499]], "relaxed_in": "r²SCAN+U (U = 1 eV on Cr)", "before_relaxation": {"source": "a calculated one from the Materials Project", "space_group": "R-3c", "cell": {"a": 8.575, "c": 22.203}, "sites": [["Cr", "12c", 0, 0, 0.1474], ["P", "18e", 0.2877, 0, 0.25], ["Te", "6b", 0, 0, 0], ["O", "36f", 0.0177, 0.2052, 0.1919], ["O", "36f", 0.0212, 0.1838, 0.9152]]}}, "values": {"formation_energy_eV_per_atom": -2.172, "energy_above_hull_meV_per_atom": 94, "band_gap_eV": 1.23, "gap_is_direct": false, "least_direct_gap_eV": 1.36, "density_g_per_cm3": 3.76, "volume_Å3_per_atom": 12.66, "magnetic_order": "ferrimagnetic", "kind_of_order_is_decided_in_this_method": true, "net_moment_μB_per_formula_unit": 1.0, "formation_energy_with_spin_orbit_eV_per_atom": -2.171, "band_gap_with_spin_orbit_eV": 1.05, "dimensions_of_bonding": 3, "is_polar": true, "nearest_neighbours_Å": {"P–O": 1.5, "Cr–O": 1.9, "Te–O": 2.11}, "neighbours": {"Cr1 and Cr2": "6 O at 1.90 to 2.06 Å [CrO₆ octahedron, angles 76 to 101°]", "P1, P2 and P3": "4 O at 1.50 to 1.62 Å", "Te": "3 O (1 at 2.11, 1 at 2.15 and 1 at 2.41 Å, the nearest two 73° apart)", "O1 and O9": "1 P at 1.60 to 1.62 Å, 1 Cr at 2.05 to 2.06 Å and 1 Te at 2.11 to 2.15 Å", "O2, O3, O4, O5, O6, O7, O8, O11 and O12": "1 P at 1.50 to 1.54 Å and 1 Cr at 1.90 to 1.99 Å (P–O–Cr 134 to 156°)", "O10": "1 P at 1.56 Å, 1 Cr at 2.04 Å (P–O–Cr 140°) and 1 Te at 2.41 Å"}, "lowest_mixture_of_other_formulas": [{"formula": "CrPO4", "space_group": "Imma", "share_of_atoms": 0.583, "formation_energy_eV_per_atom": -2.47, "structure_is_from": "the Materials Project"}, {"formula": "P2Te2O9", "space_group": "Cc", "share_of_atoms": 0.271, "formation_energy_eV_per_atom": -1.856, "structure_is_from": "the Materials Project"}, {"formula": "Cr2P4O13", "space_group": "P2_1/c", "share_of_atoms": 0.132, "formation_energy_eV_per_atom": -2.445, "structure_is_from": "the Materials Project"}, {"formula": "Te", "share_of_atoms": 0.014}], "energy_above_that_mixture_meV_per_atom": 94}, "notes_on_the_results": {"notes": ["The crystal's relaxation began in space group R-3c with 36 atoms in the primitive cell, and didn't keep that symmetry.", "Through its 6 O, Cr1 shares an edge with 1 Te, and corners with 6 P. Through its 6 O, Cr2 shares corners with 6 P and 1 Te. Through its 4 O, each P shares corners with 4 Cr and 1 Te. Through its 3 O, Te shares an edge with 1 Cr, and corners with 1 Cr and 3 P.", "The formation energy is relative to Cr's fitted energy, black P (measured enthalpies usually start from red P or else from white P, which lies higher), trigonal Te and O₂'s fitted energy.", "No other structure of this formula was found to lie lower.", "The starting structure's symmetry leaves electrons in a partly filled degenerate level, so strains that split it were tried too, and led to this state.", "Occupations of the d shells' natural orbitals, out of 1 for each spin, with U = 1 eV on Cr: Cr1, majority 0.98, 0.97 × 2, 0.27, 0.26 and minority 0.22, 0.21, 0.10 × 2, 0.08; Cr2, majority 0.98, 0.97 × 2, 0.27, 0.26 and minority 0.22, 0.21, 0.09 × 2, 0.08.", "The band gap runs from the top of the valence bands at the zone-boundary point k = (1, 0, 0) in the majority spin to the bottom of the conduction bands at Γ in the other. The least direct gap within one spin lies at Γ. Here k is in the reciprocal axes of the conventional cell.", "Its band edges weren't searched for again with spin–orbit coupling, so its gap with that may be too wide."]}, "run_times": {"relaxation_and_ground_state": ["The learned potential PET-OMat, first guess at the structure, which DFT may not use (36 atoms): 9 s on 4 vCPUs (AMD EPYC).", "r²SCAN+U single point, 4 runs (36 atoms): from 21 s (50 k-points, light settings) to 33 s (3×3×3 k-mesh, spin-polarised) on 4 vCPUs (Intel Xeon), summing to 1.8 min.", "r²SCAN+U single point, 33 runs (spin-polarised): from 10 s (36 atoms, 50 k-points, light settings) to 3.0 min (72 atoms, 64 k-points) on 16 vCPUs, summing to 18 min.", "r²SCAN+U search for the lowest filling of the orbitals (36 atoms, 9 k-points, spin-polarised, light settings): 94 s on 4 vCPUs (Intel Xeon).", "r²SCAN+U relaxation, 6 runs (spin-polarised): from 32 s (36 atoms, 108 k-points, 6 steps) to 2.7 min (72 atoms, 24 k-points, 12 steps) on 16 vCPUs, summing to 8.1 min.", "r²SCAN+U single point with band energies, 3 runs (36 atoms, spin-polarised): from 26 s (16 k-points, bands at 15 k-points) to 88 s (100 k-points, bands at 67 k-points) on 16 vCPUs (AMD EPYC), summing to 2.7 min.", "r²SCAN+U+SOC single point with band energies (36 atoms, 16 k-points, bands at 15 k-points): 92 s on 16 vCPUs (Intel Xeon).", "Together these used 8.4 vCPU-hours."]}}